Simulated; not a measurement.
{"fragment": "Rh(CH3)(CO)2", "formula": "RhC3H3O2", "face": "Rh(211)", "about": "Part of a network of reactions for the thermal atomic layer deposition of Rh on itself. The slab was cut from the crystal at rev-vdW-DF2's lattice (a = 3.811 Å), and is 8.4 Å thick, with its lowest 50% of atoms held. It has (111) terraces three atoms wide, between (100) steps. In rev-vdW-DF2's tests of this slab with Cl, CO and an adatom, a finer k-mesh than the energies' moved an energy of adsorption by up to 0.02 eV (1.3%), a wider cell (where the site was the same) by 0.006 eV (0.4%), and more held layers by 0.03 eV (1.7%), where the percentages are of those energies' mean size. The clean slab has no moment in rev-vdW-DF2, but r²SCAN+rVV10 has a magnetic state that is 2 meV an atom lower, which isn't used.", "method": "Plane-wave PAW DFT. rev-vdW-DF2 made the structures and vibrations, from starts that learned potentials proposed, and r²SCAN+rVV10, optB88-vdW and RPBE are single points on those structures. optB88-vdW is close kin to rev-vdW-DF2, so their agreement shows little, and RPBE has no dispersion, so it binds large fragments too weakly. A star marks what is adsorbed. Each fragment is alone in its cell on a clean face, where a film that grows is crowded and rough. Energies are electronic, with no zero-point energy unless they say so. The slab is Rh72, with its lowest 36 atoms held, in a cell of 1.07 nm² by 25 Å, with a dipole correction. Its k-mesh is 2×2 shifted for structures and 3×3 for energies, which are extrapolated from a Gaussian smearing of 0.2 eV. Each energy had a search for lower electronic states. rev-vdW-DF2's also tested for a magnet, and the other methods have spin only where it found one. Free molecules and solids were relaxed in rev-vdW-DF2 too, in cells and meshes of their own, and each method has one cutoff for them and the slab. Atoms count as bonded within 1.22 times the sum of their covalent radii plus 0.1 Å, and hollows of different stacking aren't told apart. Wavenumbers are with the slab held still, so by the reduced mass the stretch of a bond to one of its atoms is too low, by up to about half where that atom is much the lighter.", "search": "The learned potential PET-MAD relaxed 112 starts, which were made by docking it at random sites. It then tried 96 changes to the lowest. Another learned potential relaxed 144 more starts. DFT relaxed 5 of the proposed structures.", "known_errors": ["Against 9 binding energies of H, O and small molecules on Ru, Rh and Ir, derived from measurements, the mean absolute error was 0.33 eV (29% of the mean size) in rev-vdW-DF2, 0.49 (43%) in r²SCAN+rVV10, 0.33 (29%) in optB88-vdW and 0.29 (25%) in RPBE. In rev-vdW-DF2, all of them were too strong. RPBE's error is mostly that of NH₃ and two alkanes, which it binds too weakly or not at all. In rev-vdW-DF2, 7 differences between them of over 0.2 eV (0.61 on average) were 25% off, and 100% had the right sign. So rev-vdW-DF2 missed our pass mark (0.2 eV and 25%, with differences under 50% off and 85% right in sign). Trends between faces are barely tested. No measured case had a halogen, a precursor or a large ligand, or was on Mo or a compound.", "In all 26 whole reactions that were checked against tabulated enthalpies (of metal halides, carbonyls and RuO₄), all four methods put the way from the gaseous precursor to the film too far uphill, by a mean 1.6 to 1.9 eV a molecule (47% to 57% of the mean size). Their spread doesn't show this error, and how it's shared among the steps is unknown.", "A random 75 early fragments were searched again, about three times as hard and from another seed. In rev-vdW-DF2 that found a state over 0.1 eV lower (3% of a mean formation energy) in 6 of them, by at most 0.8 eV. The larger ones among them had had about 50 to 65 starts on PET-MAD, where later ones have 112."], "first_starts_that_became_something_else_on_PET-MAD": {"Rh(CH3)(CO)* + CO*": 10, "Rh(CO)2* + CH3*": 5}, "formation_energy_eV": {"reaction": "Rh(solid) + 3 CH4(g) + 2 H2O(g) → Rh(CH3)(CO)2* + 6.5 H2(g)", "rev-vdW-DF2": 2.04, "r²SCAN+rVV10": 2.18, "optB88-vdW": 1.93, "RPBE": 3.38, "range": "1.45 eV, 61% of their mean size (0.25 eV without RPBE)", "signs": "agree"}, "in_rev-vdW-DF2": {"bonded": "Rh to 5 Rh; C to 1 Rh (×3)", "bonds_to_the_slab_Å": {"Rh1–Rh(s)": [2.66, 2.67, 2.68, 2.68, 2.71], "C2–Rh(s)": [2.09], "C6–Rh(s)": [2.0], "C8–Rh(s)": [2.02]}, "own_bonds_Å": {"Rh1–C2": 2.37, "C2–H3": 1.1, "Rh1–H4": 1.93, "C2–H4": 1.15, "C2–H5": 1.1, "Rh1–C6": 2.01, "C6–O7": 1.18, "Rh1–C8": 2.01, "C8–O9": 1.18}, "bader_charge_e": -0.38, "bader_charges_e": {"Rh1": 0.29, "C2": -0.23, "H3": 0.03, "H4": 0.01, "H5": 0.05, "C6": 0.83, "O7": -1.08, "C8": 0.82, "O9": -1.09}, "work_function_eV": {"clean": 5.15, "with_it": 5.4}, "d_band_centre_of_the_bonded_atoms_when_clean_eV": -1.76, "largest_move_of_a_slab_atom_Å": 0.21, "wavenumbers_cm-1": "30 46 91 102 122 148 184 198 204 273 345 352 370 377 385 410 438 621 693 1233 1255 1392 1793 1816 2433 2913 3001", "poses_and_their_eV_above_it_on_the_structures_mesh": [["Rh to 5 Rh; C to 1 Rh (×3)", 0.0], ["Rh to 5 Rh; C to 1 Rh (×3)", 0.19], ["Rh to 5 Rh; C to 1 Rh (×2)", 0.31], ["Rh to 5 Rh; C to 1 Rh (×2)", 0.35]], "structure_Å": "Rh1 0.00 0.00 0.86; C2 -2.10 0.05 1.95; H3 -2.68 0.98 2.03; H4 -1.08 0.32 2.42; H5 -2.49 -0.74 2.62; C6 0.71 -1.72 1.62; O7 1.37 -2.04 2.54; C8 1.32 1.39 1.46; O9 1.76 1.81 2.47; Rh(s) -1.00 0.93 -1.44; Rh(s) 1.14 -0.80 -1.40; Rh(s) 1.48 1.74 -0.52; Rh(s) -0.25 -2.58 0.09; Rh(s) -2.43 -0.82 0.08"}, "run_times": ["a search for a fragment's poses with the learned potential PET-MAD (81 atoms): 991 s on 16 vCPUs (AMD EPYC).", "relaxations with a learned potential, and not DFT (81 atoms): 22 s on one shared H100.", "rev-vdW-DF2 relaxation of a slab, 6 runs (72 to 81 atoms): 34 to 564 s each on 16 vCPUs (AMD EPYC, Intel Xeon).", "rev-vdW-DF2 single point on a slab, with a search for lower electronic states, 3 runs (72 to 81 atoms): 25 to 541 s each on 16 vCPUs (AMD EPYC, Intel Xeon).", "r²SCAN+rVV10 single point on a slab, with a search for lower electronic states, 2 runs (72 to 81 atoms): 122 to 281 s each on 16 vCPUs (AMD EPYC, Intel Xeon).", "optB88-vdW single point on a slab, with a search for lower electronic states, 2 runs (72 to 81 atoms): 38 to 63 s each on 16 vCPUs (AMD EPYC).", "RPBE single point on a slab, with a search for lower electronic states, 2 runs (72 to 81 atoms): 29 to 63 s each on 16 vCPUs (AMD EPYC, Intel Xeon).", "rev-vdW-DF2 force constants of an adsorbate by finite differences in the DFT code, 2 runs (81 atoms): 480 to 702 s each on 16 vCPUs (AMD EPYC, Intel Xeon)."]}